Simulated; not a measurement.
{"material": "HfNi2Si2", "space_group": "I4/mmm (139)", "method": "Plane-wave PAW DFT in our DFT code, on a perfect, fully ordered crystal, which may really be disordered, or stable only at another pressure or temperature. The main method, r²SCAN, relaxed it at 0 K within its space group, and searched its primitive cell for a lower electronic or magnetic state. Its Fermi surface is in r²SCAN, PBEsol, LAK (the meta-GGA of Lebeda, Aschebrock and Kümmel), HSE06 and r²SCAN with spin–orbit coupling, all from that structure and any moments, with no further search. Spin–orbit coupling is left out unless it's named. The interpolated bands were cut into sheets at a row of energies, for a thermal mean at 295 K, and Chambers's formula was summed over the electrons' semiclassical orbits on them, without magnetic breakdown. Except in any section on phonons, the scattering isn't calculated. Every state is assumed to have either the same mean free path λ or the same relaxation time, whose size then cancels from the weak-field Hall coefficient.", "definitions": "The Hall tensor R is that of E = (R B) × J, and is negative for electrons. Its mean is a third of its trace. The Hall density is 1/|eR|, from that mean, and counts the carriers only for a single round pocket. ρλ is the resistivity times an equal path, and its mean is that of the mean conductivity. The Hall mobility is the size of the mean R over the mean resistivity, so in an anisotropic metal it mixes directions. It's left out where the anisotropy is extreme, or puts it above the mobility for every choice of axes. The ballistic conductance is per area of the named plane. x lies along a, y in the plane of a and b, and z at right angles to both.", "tests": "Our tests, as shares of a Hall tensor's largest component (or of 0.5e-10 m³/C, if that is more), for assumed scattering: in the main method, finer meshes and sheets moved about 4,000 metals' tensors at 0 K by a median 0.3%, about one in 100 by over 10%, and the worst by 56%. Our own sum over the triangles stands in for the orbits where the usual sheets failed, where ρλ differs over tenfold between directions, or where the tensors at 0 and 295 K lie very far apart. In PBEsol, VASP with BoltzTraP2 repeated 131 cells of up to 8 atoms within a median 2.5% for equal paths and 5% for equal times, though a tenth were over about 20% off, and the worst 73%. The finer settings moved the mean transverse magnetoresistance at 100 T nm by a median 0.3% of itself and up to 20%, where it's over 0.001%. HSE06's k-mesh is twice as coarse as the others', and neither it nor the phonons' meshes were tested.", "lab_check": "Our Hall coefficients missed their lab check, which was fixed beforehand for equal paths. In 15 nonmagnetic compounds at room temperature, two of them silicides and none an aluminide, the main method's differed from the measured ones by a median 59%, with one sign wrong, and 5 of 14 elements' signs were wrong too. For equal times the compounds' differed by 57%, with no sign wrong. With the phonons' own scattering they differed by 39%, with no sign wrong, in the 14 that gave a value. Most of the measurements are of films or were read off figures, and three doubtful ones were left out. Other studies of three of our worst misses, which we looked for only afterwards, differ from those used by up to tenfold and lie nearer to ours, so these figures may overstate our errors up to twofold.", "series": ["Crystals in I4/mmm with 2 Ni, 2 Si and 1 X in the primitive cell: Hall coefficients"], "doubts": ["Some of these results are doubtful; see the notes after them."], "with_the_phonons'_scattering": {"method": "The linearised Boltzmann equation was solved at 295 K, at each functional's own 0 K lattice and without spin–orbit coupling, with harmonic phonons and their couplings from density-functional perturbation theory. It leaves out thermal expansion, anharmonicity, defects and all other scattering. The mean free path is ρλ over the resistivity, averaged over three axes.", "by_method": {"r²SCAN": {"Hall_coefficient_1e-10_m3_C": {"field along a": 0.709, "field along c": 0.354, "mean": 0.591}, "resistivity_uohm_cm": {"along a": 15.3, "along c": 8.26, "mean": 11.9}, "mean_free_path_nm": 8.04, "Hall_mobility_cm2_V_s": 5.0, "cell_lengths_A": [3.723, 3.723, 9.627]}}, "the_resistivity's_lab_check": "This method missed its lab check. At room temperature the main method differed from the measured phonon-limited resistivities of 10 compounds by a factor of 1.6 on average (7 too low). Studies of one compound can differ by 70%. It differed from 16 less certain values, most of which include defects' resistance, by a factor of 1.9 on average (15 too low)."}, "Hall_coefficient_at_295_K_for_assumed_scattering_1e-10_m3_C": {"r²SCAN": {"equal_mean_free_paths": {"field along a": 1.04, "field along c": 0.164, "mean": 0.747}, "equal_relaxation_times": {"field along a": 1.24, "field along c": 0.353, "mean": 0.947}}, "PBEsol": {"equal_mean_free_paths": {"field along a": 1.03, "field along c": 0.156, "mean": 0.741}, "equal_relaxation_times": {"field along a": 1.31, "field along c": 0.315, "mean": 0.979}}, "LAK": {"equal_mean_free_paths": {"field along a": 1.03, "field along c": 0.185, "mean": 0.749}, "equal_relaxation_times": {"field along a": 1.13, "field along c": 0.295, "mean": 0.85}}, "HSE06": {"equal_mean_free_paths": {"field along a": 1.1, "field along c": -0.105, "mean": 0.698}, "equal_relaxation_times": {"field along a": 1.31, "field along c": 0.326, "mean": 0.98}}, "r²SCAN with spin–orbit coupling": {"equal_mean_free_paths": {"field along a": 1.02, "field along c": 0.186, "mean": 0.743}, "equal_relaxation_times": {"field along a": 1.23, "field along c": 0.369, "mean": 0.944}}}, "its_mean_for_equal_paths": {"sign": "All 5 methods with a value have it positive, though they share that assumption.", "range_across_methods_1e-10_m3_C": 0.051, "as_percent_of_their_mean_size": 6.9}, "from_that_mean": {"r²SCAN": {"sign": "as of holes", "Hall_density_1e22_per_cm3": 8.36, "Hall_density_per_atom": 1.12, "Hall_mobility_for_each_nm_of_path_cm2_V_s": 0.767}, "PBEsol": {"sign": "as of holes", "Hall_density_1e22_per_cm3": 8.43, "Hall_density_per_atom": 1.12, "Hall_mobility_for_each_nm_of_path_cm2_V_s": 0.765}, "LAK": {"sign": "as of holes", "Hall_density_1e22_per_cm3": 8.33, "Hall_density_per_atom": 1.11, "Hall_mobility_for_each_nm_of_path_cm2_V_s": 0.76}, "HSE06": {"sign": "as of holes", "Hall_density_1e22_per_cm3": 8.94, "Hall_density_per_atom": 1.19, "Hall_mobility_for_each_nm_of_path_cm2_V_s": 0.711}, "r²SCAN with spin–orbit coupling": {"sign": "as of holes", "Hall_density_1e22_per_cm3": 8.4, "Hall_density_per_atom": 1.12, "Hall_mobility_for_each_nm_of_path_cm2_V_s": 0.759}}, "by_band_in_r²SCAN_for_equal_paths": {"about": "The bands near the Fermi level, upwards in energy, but for those with next to no part. Two that a screw axis sticks together on a face of the zone count as one.", "bands": [{"percent_of_the_conductivity": 9.3, "part_of_the_mean_Hall_coefficient_1e-10_m3_C": 0.848}, {"percent_of_the_conductivity": 50.7, "part_of_the_mean_Hall_coefficient_1e-10_m3_C": 0.736}, {"percent_of_the_conductivity": 40.0, "part_of_the_mean_Hall_coefficient_1e-10_m3_C": -0.837}]}, "magnetoresistance": {"about": "The rise of the resistivity in a field, in % and to no finer than 0.001, for equal paths. It depends only on the field times the path. A mean is over fields and currents along x, y and z. These values have no lab check.", "transverse_mean": {"r²SCAN": {"100 T nm": 0.76, "1000 T nm": 25.0}, "PBEsol": {"100 T nm": 0.77, "1000 T nm": 25.0}, "LAK": {"100 T nm": 0.78, "1000 T nm": 25.0}, "HSE06": {"100 T nm": 0.7, "1000 T nm": 23.0}, "r²SCAN with spin–orbit coupling": {"100 T nm": 0.71, "1000 T nm": 25.0}}, "longitudinal_mean": {"r²SCAN": {"100 T nm": 0.37, "1000 T nm": 16.0}, "PBEsol": {"100 T nm": 0.38, "1000 T nm": 16.0}, "LAK": {"100 T nm": 0.38, "1000 T nm": 16.0}, "HSE06": {"100 T nm": 0.31, "1000 T nm": 15.0}, "r²SCAN with spin–orbit coupling": {"100 T nm": 0.33, "1000 T nm": 16.0}}, "in_r²SCAN_at_100_T_nm": {"field along x": {"current along x": 0.43, "current along y": 0.92, "current along z": 1.0}, "field along y": {"current along x": 0.92, "current along y": 0.43, "current along z": 1.0}, "field along z": {"current along x": 0.33, "current along y": 0.33, "current along z": 0.26}}}, "Fermi_surface": {"r²SCAN": {"rho_lambda_1e-16_ohm_m2": {"along a": 11.9, "along c": 7.15, "mean": 9.73}, "mean_speed_1e5_m_s": 5.98, "ballistic_conductance_1e15_S_m2": {"(001)": 0.913, "(100)": 0.694, "(110)": 0.662, "(101)": 0.74, "(111)": 0.674}}, "PBEsol": {"rho_lambda_1e-16_ohm_m2": {"along a": 11.7, "along c": 7.19, "mean": 9.68}, "mean_speed_1e5_m_s": 5.69, "ballistic_conductance_1e15_S_m2": {"(001)": 0.911, "(100)": 0.701, "(110)": 0.67, "(101)": 0.746, "(111)": 0.681}}, "LAK": {"rho_lambda_1e-16_ohm_m2": {"along a": 12.1, "along c": 7.21, "mean": 9.86}, "mean_speed_1e5_m_s": 5.91, "ballistic_conductance_1e15_S_m2": {"(001)": 0.904, "(100)": 0.684, "(110)": 0.65, "(101)": 0.729, "(111)": 0.663}}, "HSE06": {"rho_lambda_1e-16_ohm_m2": {"along a": 12.0, "along c": 7.18, "mean": 9.82}, "mean_speed_1e5_m_s": 7.81, "ballistic_conductance_1e15_S_m2": {"(001)": 0.911, "(100)": 0.687, "(110)": 0.658, "(101)": 0.73, "(111)": 0.67}}, "r²SCAN with spin–orbit coupling": {"rho_lambda_1e-16_ohm_m2": {"along a": 11.9, "along c": 7.23, "mean": 9.79}, "mean_speed_1e5_m_s": 5.93, "ballistic_conductance_1e15_S_m2": {"(001)": 0.903, "(100)": 0.691, "(110)": 0.66, "(101)": 0.736, "(111)": 0.672}}}, "at_0_K": {"Hall_coefficient_1e-10_m3_C": {"r²SCAN": {"equal_mean_free_paths": {"field along a": 1.06, "field along c": 0.109, "mean": 0.742}, "equal_relaxation_times": {"field along a": 1.25, "field along c": 0.343, "mean": 0.947}}}, "largest_change_of_a_component_with_finer_meshes_and_sheets_in_r²SCAN": {"equal_mean_free_paths": {"1e-10_m3_C": 0.001, "percent_of_the_largest_component": 0.1}, "equal_relaxation_times": {"1e-10_m3_C": 0.001, "percent_of_the_largest_component": 0.0}}}, "copper_calculated_likewise": {"Hall_coefficient_at_295_K_1e-10_m3_C": {"with_the_phonons'_scattering": {"r²SCAN": -0.399, "PBEsol": -0.389, "RPBE": -0.477}, "equal_mean_free_paths": {"r²SCAN": -0.357, "PBEsol": -0.358, "LAK": -0.35, "HSE06": -0.375}, "equal_relaxation_times": {"r²SCAN": -0.452, "PBEsol": -0.453, "LAK": -0.444, "HSE06": -0.472}}, "transverse_magnetoresistance_at_100_T_nm_percent": {"r²SCAN": 0.027, "PBEsol": 0.027, "LAK": 0.027, "HSE06": 0.028}}, "structure_in_r²SCAN": {"conventional_cell": {"lengths_A": [3.7226, 3.7226, 9.6269], "angles_deg": [90.0, 90.0, 90.0]}, "primitive_vectors_A": [[-1.8613, 1.8613, 4.8134], [1.8613, -1.8613, 4.8134], [1.8613, 1.8613, -4.8134]], "fractional_sites": [["Hf", 0.0, 0.0, 0.0], ["Si", 0.3805, 0.3805, 0.0], ["Si", 0.6195, 0.6195, 0.0], ["Ni", 0.25, 0.75, 0.5], ["Ni", 0.75, 0.25, 0.5]]}, "notes_on_the_results": {"doubts": ["In HSE06 the program warned of a possible lower state, with a gap or unpaired spins, though true metals can get that warning too. None was searched for."]}, "run_times": ["r²SCAN relaxation of the crystal, with a search for lower electronic states, in our DFT code (5 atoms): 184 s on 32 vCPUs (AMD EPYC).", "r²SCAN Fermi sheets at 295 K, with their orbits in a magnetic field, in our DFT code (5 atoms): 191 s on 16 vCPUs (Intel Xeon).", "r²SCAN Fermi sheets at 0 K, with their orbits in a magnetic field, in our DFT code, 2 runs (5 atoms): 21 to 71 s each on 16 vCPUs (AMD EPYC, Intel Xeon).", "PBEsol Fermi sheets at 295 K, with their orbits in a magnetic field, in our DFT code (5 atoms): 71 s on 16 vCPUs (AMD EPYC).", "LAK Fermi sheets at 295 K, with their orbits in a magnetic field, in our DFT code (5 atoms): 124 s on 16 vCPUs (AMD EPYC).", "HSE06 Fermi sheets at 295 K, with their orbits in a magnetic field, in our DFT code (5 atoms): 241 s on 16 vCPUs (Intel Xeon).", "r²SCAN with spin–orbit coupling Fermi sheets at 295 K, with their orbits in a magnetic field, in our DFT code (5 atoms): 180 s on 16 vCPUs (Intel Xeon).", "r²SCAN phonons and their Hall coefficient, in our DFT code (5 atoms): 5,718 s on 32 vCPUs (Intel Xeon)."]}